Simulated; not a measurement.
{"formula": "Zr2MnZn6", "space_group": "P-3m1", "property": "electric field gradients and quadrupole couplings", "method": {"name": "r²SCAN", "program": "dft", "known_error": "In our tests on 74 crystals, none a known magnet or with a U, 83 quadrupole couplings lay typically 10% from the measured ones, but small ones can be far off, and in four salts with nearly degenerate d orbitals Fe's Mössbauer splittings were mostly 1.6 to 3 times too large."}, "notes": ["The gradients are for atoms at rest. Vzz is the tensor's principal value of largest size. A coupling is the size of eQVzz/h, for the isotope's tabulated quadrupole moment Q (Stone, IAEA, INDC(NDS)-0833, 2021).", "The remaining notes are on the crystal's structure and ground state.", "r²SCAN can give a metal moments that are too large, or that the real one lacks, and can choose the wrong order."], "caution": "Some of these results are doubtful; see the notes after them.", "values": {"sites": {"Zr": {"Vzz_1e21_V_per_m2": 5.8, "asymmetry": 0.02, "isotope": "91Zr", "quadrupole_coupling_size_MHz": 24.7, "highest_NQR_line_MHz": 7.4}, "Mn": {"Vzz_1e21_V_per_m2": 1.54, "asymmetry": 0.08, "Vzz_axis": "along c", "isotope": "55Mn", "quadrupole_coupling_size_MHz": 12.3, "highest_NQR_line_MHz": 3.69}, "Zn": {"Vzz_1e21_V_per_m2": 2.27, "asymmetry": 0.29, "isotope": "67Zn", "quadrupole_coupling_size_MHz": 6.69, "highest_NQR_line_MHz": 1.97}}}, "structure": {"cell": {"a": 5.478, "c": 5.551}, "sites": [["Zr", "2d", "1/3", "2/3", 0.1364], ["Mn", "1a", 0, 0, 0], ["Zn", "6i", 0.1789, 0.8211, 0.6686]], "relaxed_in": "r²SCAN", "starting_structure": "a calculated one from the Alexandria database"}, "ground_state": {"method": "r²SCAN", "program": "dft", "energy_above_hull_meV_per_atom": 50, "magnetic_order": "antiferromagnetic"}, "notes_on_the_results": {"notes": ["By Löwdin's projections, Mn's d orbitals hold 5.73 electrons, and dxy + dx²−y² − (dxz + dyz)/2 − dz² is −0.04, with z along the axis of Vzz. These counts move charge from anions to cations, so they compare only between sites with like neighbours, and to about 0.03 electron. A positive imbalance makes Vzz more positive, but uneven p orbitals, which aren't counted, often outweigh it.", "At Zr and Zn, a coarser mesh of k-points may change the gradient by up to a quarter, or by 0.04 × 10²¹ V/m² where it is small.", "The gradients are those of the magnetic state, whose order, uneven filling of the orbitals or slight distortion can give a site a gradient or an asymmetry that the structure's symmetry forbids. Where it makes a site's atoms differ, the largest is given. Vzz runs from +1.90 to +2.27 at Zn. An NQR line leaves out the hyperfine field of that order, which would split it.", "The remaining notes are on the crystal's structure and ground state.", "A non-collinear magnetic order, of which none was calculated, is likely to be lower.", "In its magnetic order, a distortion strains the crystal by up to 0.5% and shifts atoms by up to 0.01 Å, which is averaged out in the structure that is given."]}, "run_times": {"this_property": ["r²SCAN single point with electric field gradients, 2 runs (18 atoms, spin-polarised): 49 s (360 k-points) and 3.0 min (672 k-points) on 16 vCPUs.", "r²SCAN single point (18 atoms, 360 k-points, spin-polarised): 66 s on 16 vCPUs (AMD EPYC).", "Together these used 79 vCPU-minutes."]}}